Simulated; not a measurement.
{"film": "amorphous In–Ga oxide (In:Ga = 1:2)", "defect": "an added O₂ molecule", "series": "O₂ molecules in amorphous In–Ga oxide (In:Ga = 1:2), from site to site", "method": "Plane-wave PAW DFT in our DFT code, at the one k-point (¼, ¼, ¼) and at the film's own fixed lattice. r²SCAN found the structures, with the middle of a smooth cutoff at 330 eV in the searches and then at 540 eV. HSE06, DD-PBE0 and HISS are single points at those structures, at 510 eV. DD-PBE0 has 1/ε∞ = 0.284 of exact exchange, by the film's calculated ε∞, and HISS is a double range-separated hybrid. An even number of electrons was relaxed without spin, and then tested for a lower magnetic state in r²SCAN, but not in the hybrids. \"HSE06, relaxed\" is no single point, but has each structure converged again in HSE06. At each charge DFT relaxed starting structures about the site. Where a first round of those gave a form of the wanted sort, with an even number of electrons, a learned potential proposed more. The lowest form of that sort was taken, which needn't be the lowest in the cell. Where hops were searched, it then settled, step by step, into any lower minimum that it reaches with its charge kept, either over less than 0.2 eV or, if that minimum is no hop away, by a way no higher than its lowest hop. The film wasn't annealed about it. The two added O stay bonded: as a molecule at 0, a superoxide at −1 and a peroxide at −2. Unlike other even forms, the molecule was relaxed with spin, as a triplet, and has to keep at least 1.4 of its spin of 2 on its own atoms. Two separate added O may lie lower, and so may the charge −4, as two oxide ions. The first starts lay within about 3.5 Å of the chosen O, and were followed wherever they relaxed to. No dispersion correction was added, which would lower a molecule's energy in the film. Its turning and rattling are treated as harmonic vibrations, which is crude in a wide void. A formation energy has the Fermi level at the same method's conduction edge, counts O from ½O₂ at rest, and has Kumagai and Oba's correction for a charge's images. A level (q/q′) is the Fermi level at which those charges' lowest forms tie. Unless they say otherwise, levels are counted from the same method's conduction edge in the perfect cell, with its atoms at rest, so a positive one is in the band. The valence edge is that cell's highest filled level, and a level under it means that the holes would rather be in the band. Two charges' forms may lie at different places, and what is calculated from both then includes the energy of that move. The edges are from a 2×2×2 mesh through Γ. Electrons that spread over more than a quarter of the atoms are the band's, and give no value. Atoms' charges and spins, lengths and harmonic wavenumbers are r²SCAN's, the last with all but the defect's own atoms held. A free energy adds the ideal gases, those atoms' modes and an O₂'s spin states, less the chosen O's three modes for each O of the film that those atoms include or replace, and no other change in the film's vibrations or edges. To see whether the glass itself had relaxed, each of r²SCAN's forms was undone and relaxed, which can miss a gain. A form one hop away wasn't, and may include one. It's the end of a hop that was recorded, and others may end lower. In, Ga and Zn count as bonded to O, F or N within 2.65, 2.35 and 2.5 Å, and to Cl within 0.35 more. Two anions are bonded within 2.1 Å, or 2.3 with Cl. A metal's count of O leaves out an added O₂. Its bond to O is broken or made if it passes that length by 0.15 Å on both sides. Coordinates are in Å from the middle of the defect's anions, or from the O that has most of a lone hole, as are a form's distances to the chosen site and to other forms. The film's change leaves out any atom that is added or taken out, with its bonds.", "film's_making": "The film is modelled by 8 cubic, periodic and stoichiometric cells of 180 atoms, with no surface and no hydrogen of their own. A learned potential cooled each from a melt, at 10 K/ps from 1,900 to 700 K, at no pressure. r²SCAN relaxed the cells to zero pressure, though a cube keeps a shear stress of about 1 GPa, and aged them: it put a vacancy (neutral, and +2) or a proton at each O, or a hydride beside each metal atom, relaxed, undid that and relaxed again, and kept any form that was over 0.04 eV lower with no O–O or metal–metal bond. A wider search can still find lower ones. A sputtered or ALD film isn't made so, and its structure may differ.", "known_errors": "At 30 sites of ten such defects in three compositions, r²SCAN's search was repeated with up to twice the starts and other random shakes. Of their 55 forms, 51 kept their energy within 0.05 eV. The other four differed by 0.3 to 0.5 eV (20 to 35% of r²SCAN's mean gap), two each way, so a search can miss a lower form. In cells four times as large, relaxed again in r²SCAN at the lower cutoff and with no new search, 55 formation energies moved by 0.13 eV, and 39 levels by 0.12 (root mean squares; both about 9% of that gap). Those of charged added O, of two holes and of two trapped electrons moved by up to 0.5. At the same structures, 16 r²SCAN levels differed in VASP by 0.04 eV, and 47 formation energies by 0.08 (root mean squares; 3 and 6% of that gap). From each method's conduction edge, 27 two-electron levels of added O, and of N, F or Cl in an O's place, lay on average 0.60 eV higher in r²SCAN than in the RPA with G₀W₀'s edge, and 0.42 higher in HSE06 (20 and 14% of G₀W₀'s gap). DD-PBE0's and HISS's differed from the RPA's by 2 and 4% of it (root mean squares).", "lab_check": "No energy or level of this defect in an amorphous film was compared with a measurement, so those and their trends with composition are unchecked. We found no sound measured energy of a peroxide of In, Ga or Zn. In crystals, the enthalpies of making Li₂O₂, SrO₂ and BaO₂ from their metals' oxides and O₂ were compared with measured ones, at 298 K and with r²SCAN's harmonic modes. HSE06's were too high by 0.29 eV for each added O (a root mean square; 49% of their size), which misses our bar of 0.2 eV, DD-PBE0's by 49%, HISS's by 41% and r²SCAN's by 27%. HSE06's changes between metals were off by 17% of the measured changes, within our bar of 50%. HSE06's gap of amorphous InGaZnO₄ is 21% under measured ones, and DD-PBE0's and HISS's are 8 to 9% over.", "cell": {"atoms": "In24 Ga48 O108", "side_Å": 13.18, "film's_density_g/cm³": 5.82}, "site": "cell 8, site 87, an O that was chosen beside its cell's widest void", "cell's_gap_eV": {"r²SCAN": 1.74, "HSE06": 2.8, "DD-PBE0": 3.84, "HISS": 3.78, "HSE06, relaxed": 2.84}, "calculated_static_permittivity_in_the_correction": 12.8, "charges": [{"charge": "0", "starting_structures": "28, of which 4 shared their charge with a band, or had another spin on the molecule", "it_is": "a triplet O₂ molecule", "bonds": ["O–O at 1.228 Å"], "its_anions": [{"atom": "O", "its_metals_(and_how_many_O_each_has)": "In at 2.48 Å (4 O)", "Bader_charge_e": -0.18, "spin": 0.76}, {"atom": "O", "its_metals_(and_how_many_O_each_has)": "none", "Bader_charge_e": -0.03, "spin": 0.94}], "from_the_chosen_site_Å": 2.28, "film's_change": {"furthest_move": "O by 0.43 Å", "bonds_broken": "1 In–O"}, "its_own_atoms'_wavenumbers_cm⁻¹": [1427, 306, 256, 207, 167, 109], "formation_energy_eV": {"r²SCAN": 1.29, "HSE06": 1.77, "DD-PBE0": 1.74, "HISS": 1.71, "HSE06, relaxed": 1.74}, "to_add_for_a_free_energy_eV": {"against": "0.2 bar of O₂", "100 °C": 0.67, "250 °C": 0.92}}, {"charge": "−1", "starting_structures": "14", "it_is": "a superoxide ion", "bonds": ["O–O at 1.311 Å"], "its_anions": [{"atom": "O", "its_metals_(and_how_many_O_each_has)": "Ga at 2.03 Å (4 O), In at 2.41 Å (6 O)", "Bader_charge_e": -0.39, "spin": 0.46}, {"atom": "O", "its_metals_(and_how_many_O_each_has)": "Ga at 2.09 Å (4 O), Ga at 2.24 Å (4 O)", "Bader_charge_e": -0.42, "spin": 0.42}], "from_the_chosen_site_Å": 3.57, "film's_change": {"furthest_move": "O by 0.55 Å", "move_over_0.5_Å": "1 O", "bonds_made": "1 In–O"}, "its_own_atoms'_wavenumbers_cm⁻¹": [1211, 513, 383, 282, 239, 196], "highest_filled_Kohn–Sham_level,_where_it's_over_the_valence_edge_and_lies_at_the_defect,_from_the_conduction_edge_eV": {"r²SCAN": -1.33, "HSE06": -2.5, "DD-PBE0": -3.55, "HSE06, relaxed": -2.41}, "formation_energy_eV": {"r²SCAN": 0.65, "HSE06": 0.94, "DD-PBE0": 0.49, "HISS": 0.5, "HSE06, relaxed": 0.9}, "of_which_the_images'_correction_in_r²SCAN_eV": 0.09, "to_add_for_a_free_energy_eV": {"against": "0.2 bar of O₂", "100 °C": 0.75}}, {"charge": "−2", "starting_structures": "40", "it_is": "a peroxide ion", "bonds": ["O–O at 1.469 Å"], "its_anions": [{"atom": "O", "its_metals_(and_how_many_O_each_has)": "Ga at 1.93 Å (4 O), In at 2.24 Å (5 O)", "Bader_charge_e": -0.72}, {"atom": "O", "its_metals_(and_how_many_O_each_has)": "Ga at 2.02 Å (4 O), Ga at 2.03 Å (4 O)", "Bader_charge_e": -0.73}], "from_the_chosen_site_Å": 3.63, "film's_change": {"furthest_move": "O by 0.61 Å", "move_over_0.5_Å": "1 O", "bonds_made": "1 In–O"}, "atoms_within_3.5_Å_xyz": "O 0.41 -0.56 0.24; O -0.41 0.56 -0.24; Ga -0.80 1.34 1.59; Ga 1.10 1.80 -0.79; Ga -0.73 -1.79 1.20; O -1.17 -0.38 2.32; O 2.06 0.39 -1.65; O -2.07 -1.71 -0.16; O 0.73 2.40 0.98; In 1.75 -1.86 -1.00; O 1.05 -2.66 1.10; O 0.30 -1.83 -2.45; In -3.18 0.09 -0.27; O 0.12 2.28 -2.26; O -2.59 1.64 1.01", "its_own_atoms'_wavenumbers_cm⁻¹": [909, 566, 457, 400, 315, 250], "highest_filled_Kohn–Sham_level,_where_it's_over_the_valence_edge_and_lies_at_the_defect,_from_the_conduction_edge_eV": {"r²SCAN": -0.82, "HSE06": -1.96, "DD-PBE0": -3.01, "HISS": -2.97, "HSE06, relaxed": -1.88}, "formation_energy_eV": {"r²SCAN": 0.09, "HSE06": 0.19, "DD-PBE0": -0.69, "HISS": -0.63, "HSE06, relaxed": 0.11}, "of_which_the_images'_correction_in_r²SCAN_eV": 0.42, "to_add_for_a_free_energy_eV": {"against": "0.2 bar of O₂", "100 °C": 0.79}}], "between_the_charges'_forms_in_r²SCAN_Å": {"0 and −1": 3.5, "0 and −2": 3.6, "−1 and −2": 0.1}, "levels_from_the_conduction_edge_eV": {"(0/−2)": {"r²SCAN": -0.6, "HSE06": -0.79, "DD-PBE0": -1.22, "HISS": -1.17, "HSE06, relaxed": -0.82}, "(0/−1)": {"r²SCAN": -0.63, "HSE06": -0.83, "DD-PBE0": -1.26, "HISS": -1.21, "HSE06, relaxed": -0.84}, "(−1/−2)": {"r²SCAN": -0.57, "HSE06": -0.75, "DD-PBE0": -1.17, "HISS": -1.12, "HSE06, relaxed": -0.79}}, "correlation_energy_U,_the_second_electron's_level_less_the_first's_eV": {"r²SCAN": 0.07, "HSE06": 0.08, "DD-PBE0": 0.09, "HISS": 0.09, "HSE06, relaxed": 0.06}, "stablest_of_these_charges_at_the_conduction_edge,_before_any_hop": {"r²SCAN": "−2", "HSE06": "−2", "DD-PBE0": "−2", "HISS": "−2", "HSE06, relaxed": "−2"}, "those_methods_agree_on_it": true, "note_on_the_runs": "A run of rough relaxations has up to four, with the time of all and the steps of the longest.", "run_times": ["rough r²SCAN relaxations of a search, in our DFT code, 8 runs (180 to 182 atoms): 70 to 1,992 s each on 8 vCPUs (AMD EPYC, Intel Xeon).", "rough r²SCAN relaxations of a search, in our DFT code, 27 runs (180 to 182 atoms): 89 to 1,877 s each on 4 vCPUs (AMD EPYC, Intel Xeon).", "relaxations with a learned potential, and not DFT, 2 runs (182 atoms): 8 to 11 s each on one shared H100.", "r²SCAN relaxation and single point, in our DFT code (182 atoms): 788 s on 16 vCPUs (AMD EPYC).", "single points in HSE06, DD-PBE0, HISS, with the search for lower states, in our DFT code, 3 runs (182 atoms): 48 to 370 s each on one H100.", "HSE06 relaxation and single point, in our DFT code, 3 runs (182 atoms): 31 to 106 s each on one H100.", "r²SCAN force constants by finite differences, in our DFT code, 4 runs (180 to 182 atoms): 704 to 2,612 s each on 8 vCPUs (Intel Xeon).", "r²SCAN relaxation and single point, in our DFT code, 3 runs (180 to 182 atoms): 233 to 405 s each on 8 vCPUs (AMD EPYC).", "the molecule O₂ in each method, in our DFT code (2 atoms): 44 s on one H200.", "single points in HSE06, DD-PBE0, HISS, with the search for lower states, in our DFT code (180 atoms): 38 s on one H200.", "HSE06 relaxation and single point, in our DFT code (180 atoms): 19 s on one H200.", "single points in r²SCAN, HSE06, DD-PBE0, HISS, with the search for lower states, in our DFT code (180 atoms): 131 s on one H200.", "single points in HSE06, with the search for lower states, in our DFT code (180 atoms): 2,797 s on 32 vCPUs (Intel Xeon)."]}